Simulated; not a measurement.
{"formula": "Y3Ni4Zn4", "space_group": "Immm", "property": "Bader charges", "method": {"name": "r²SCAN, with Bader's analysis of the density", "program": "our DFT code", "known_error": "In our tests on over 100 crystals, our DFT code's and VASP's mean charges of an element differed by 0.01 e in the median, and by about 0.3 e at most, in perchlorates, where our DFT code's match a calculation with all the electrons."}, "notes": ["Sites are numbered by element in the order of the structure's list, and are given only where an element's atoms differ by 0.05 e or more.", "A Bader charge is not an oxidation state: in a salt it's usually smaller, and in an alloy it also counts how the atoms share the space.", "Our own script averages the atoms' charges, and gives any maximum of the density on a bond between two like atoms of a non-metal or metalloid to those atoms.", "Electrons between the atoms, as in an electride, count as an atom's unless the density has a maximum there."], "structure": {"cell": {"a": 3.988, "b": 6.933, "c": 13.357}, "sites": [["Y", "2a", 0, 0, 0], ["Y", "4j", 0.5, 0, 0.3713], ["Ni", "4h", 0, 0.1717, 0.5], ["Ni", "4i", 0, 0, 0.2186], ["Zn", "8l", 0, 0.3108, 0.3302]], "relaxed_in": "r²SCAN", "starting_structure": "a calculated one from the Alexandria database"}, "values": {"mean_charges_e": {"Y": 1.64, "Ni": -0.96, "Zn": -0.27}, "charges_of_unlike_sites_e": {"Y1": 1.68, "Y2": 1.62, "Ni1": -1.14, "Ni2": -0.78}, "mean_basin_volumes_Å3": {"Y": 15.4, "Ni": 18.4, "Zn": 16.3}}, "ground_state": {"method": "r²SCAN", "program": "our DFT code", "energy_above_hull_meV_per_atom": 46, "magnetic_order": "none"}, "run_times": {"this_property": ["Our DFT code, r²SCAN single point with Bader charges (11 atoms, 540 k-points): 14 s on 16 vCPUs (AMD EPYC)."]}}